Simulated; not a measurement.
{"formula": "NaTlNpCl6", "space_group": "P-31c", "property": "electric field gradients and quadrupole couplings", "method": {"name": "r²SCAN+U (U = 1 eV on Np)", "program": "dft", "known_error": "In our tests on 74 crystals, none a known magnet or with a U, 83 quadrupole couplings lay typically 10% from the measured ones, but small ones can be far off, and in four salts with nearly degenerate d orbitals Fe's Mössbauer splittings were mostly 1.6 to 3 times too large."}, "notes": ["The gradients are for atoms at rest. Vzz is the tensor's principal value of largest size. A coupling is the size of eQVzz/h, for the isotope's tabulated quadrupole moment Q (Stone, IAEA, INDC(NDS)-0833, 2021).", "Spin–orbit coupling is left out, which can move the gradients at and beside Tl and Np. In our tests it moved some heavy elements' by next to nothing, and Bi's in Bi₂Se₃ by over half.", "We haven't compared a gradient at Tl with measurement, so the known error doesn't cover it.", "The gradients are those of the magnetic state, whose order, uneven filling of the orbitals or slight distortion can give a site a gradient or an asymmetry that the structure's symmetry forbids. Where it makes a site's atoms differ, the largest is given. An NQR line leaves out the hyperfine field of that order, which would split it.", "The remaining notes are on the crystal's structure and ground state.", "The ground state's moments on neptunium are the spins alone, without the orbital moments that spin–orbit coupling brings. The real moments on neptunium, and their order, may be quite different, or they may vanish.", "With spin–orbit coupling a gap in r²SCAN+U is usually too narrow, so it needn't be nearer the real one than the gap without.", "r²SCAN+U can choose the wrong magnetic order, or give one to a crystal that really has none."], "caution": "The crystal's structure or ground state is in some doubt; see the notes after the results.", "values": {"sites": {"Na": {"Vzz_1e21_V_per_m2": 0.131, "asymmetry": 0.0, "isotope": "23Na", "quadrupole_coupling_size_MHz": 0.33, "highest_NQR_line_MHz": 0.165}, "Tl": {"Vzz_1e21_V_per_m2": -1.08, "asymmetry": 0.0}, "Np": {"Vzz_1e21_V_per_m2": null}, "Cl": {"Vzz_1e21_V_per_m2": 5.12, "asymmetry": 0.56, "Vzz_axis": "towards a neighbouring Np", "isotope": "35Cl", "quadrupole_coupling_size_MHz": 10.1, "highest_NQR_line_MHz": 5.32}}}, "structure": {"cell": {"a": 7.098, "c": 13.499}, "sites": [["Na", "2c", "1/3", "2/3", 0.25], ["Tl", "2b", 0, 0, 0], ["Np", "2d", "2/3", "1/3", 0.25], ["Cl", "12i", 0.0195, 0.3757, 0.6389]], "relaxed_in": "r²SCAN+U (U = 1 eV on Np)", "starting_structure": "a calculated one from the Alexandria database"}, "ground_state": {"method": "r²SCAN+U", "program": "dft", "energy_above_hull_meV_per_atom": 7, "magnetic_order": "ferromagnetic", "kind_of_order_is_decided_in_this_method": false}, "notes_on_the_results": {"notes": ["In 10²¹ V/m², Vzz comes out as +1.32 (asymmetry 0.00) at Np. That isn't given as a value, since the f shell may be partly filled, and this calculation can't be relied on for which of its orbitals are filled.", "By Löwdin's projections, Cl's p orbital along the axis of Vzz holds 1.72 electrons, and the two across it 1.85 each on average. These counts move charge from anions to cations, so they compare only between sites with like neighbours, and to about 0.03 electron. In our tests an imbalance of under 0.2 electron followed the gradient poorly.", "The remaining notes are on the crystal's structure and ground state.", "The magnetic order is undecided, since the lowest states are too close to rank with confidence. The spins lie 7.1 Å or more apart and hardly couple, so they would be paramagnetic at all but the lowest temperatures.", "The electrons with a U may settle in several states, and this is the lowest that a search found in this cell."]}, "run_times": {"this_property": ["r²SCAN+U single point with electric field gradients (18 atoms, 75 k-points, spin-polarised): 13 s on 16 vCPUs (AMD EPYC).", "r²SCAN+U single point (18 atoms, 75 k-points, spin-polarised): 27 s on 16 vCPUs (Intel Xeon).", "Together these used 11 vCPU-minutes."]}}